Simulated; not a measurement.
{"formula": "Ba2GaGe", "space_group": "P2_1/m", "property": "Bader charges", "method": {"name": "r²SCAN, with Bader's analysis of the density", "program": "our DFT code", "known_error": "In our tests on over 100 crystals, our DFT code's and VASP's mean charges of an element differed by 0.01 e in the median, and by about 0.3 e at most, in perchlorates, where our DFT code's match a calculation with all the electrons."}, "notes": ["A Bader charge is not an oxidation state: in a salt it's usually smaller, and in an alloy it also counts how the atoms share the space.", "Our own script averages the atoms' charges, and gives any maximum of the density on a bond between two like atoms of a non-metal or metalloid to those atoms.", "Electrons between the atoms, as in an electride, count as an atom's unless the density has a maximum there."], "caution": "The crystal's structure or ground state is in some doubt; see the notes after the results.", "structure": {"cell": {"a": 6.769, "b": 4.377, "c": 9.774, "beta": 108.28}, "sites": [["Ba", "2e", 0.2052, 0.25, 0.4304], ["Ba", "2e", 0.7105, 0.25, 0.9305], ["Ga", "2e", 0.66, 0.25, 0.2789], ["Ge", "2e", 0.157, 0.25, 0.7822]], "relaxed_in": "r²SCAN", "starting_structure": "a calculated one from the Alexandria database"}, "values": {"mean_charges_e": {"Ba": 1.14, "Ga": -0.85, "Ge": -1.43}, "mean_basin_volumes_Å3": {"Ba": 32.5, "Ga": 34.3, "Ge": 38.1}}, "ground_state": {"method": "r²SCAN", "program": "our DFT code", "energy_above_hull_meV_per_atom": 32, "magnetic_order": "antiferromagnetic"}, "notes_on_the_results": {"notes": ["The remaining notes are on the crystal's structure and ground state.", "Only some starts reach its moments, and DFT often gives such a metal moments that the real one lacks, so this one's may not be real."]}, "run_times": {"this_property": ["Our DFT code, r²SCAN single point with Bader charges, 2 runs (8 atoms, 324 k-points, spin-polarised): 55 to 93 s each on 16 vCPUs (AMD EPYC)."]}}